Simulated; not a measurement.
{"material": "amorphous Al₆₀Si₂₅Sc₁₅ oxynitride with 50% N", "nominal_atomic_percent": {"Al": 26.09, "N": 28.26, "O": 28.26, "Sc": 6.52, "Si": 10.87}, "how_its_cells_were_made": "The learned potential PET-MAD-S 1.6 cooled 6 melts of about 100 atoms (starting temperature 3800 to 4300 K) at 83 to 94 K/ps, with its pressure corrected to DFT's, to 45% of their starting temperature, and then to 300 K in a few ps. VASP, in r²SCAN+rVV10 without spin, then relaxed each glass's atoms and volume at 0 K. Springs kept the hot anions from pairing. So fast a quench leaves more disorder than a real glass has, and the composition may really crystallise or unmix.", "cell": "Number 2 of 6. One cell's values scatter about the glass's.", "atoms_in_the_cell": {"Al": 26, "N": 29, "O": 28, "Sc": 7, "Si": 11}, "structure": {"method": "A learned potential's quench, last relaxed in r²SCAN+rVV10 by our DFT code.", "cubic_cell_side_angstrom": 10.353, "positions_angstrom": {"Al": [[1.76, 6.43, 7.65], [10.24, 8.5, 6.52], [9.84, 8.28, 9.67], [1.72, 9.77, 3.56], [7.91, 7.55, 4.8], [6.53, 5.87, 9.82], [7.17, 3.95, 1.93], [2.23, 9.66, 6.63], [6.88, 0.62, 8.21], [5.54, 6.13, 3.89], [1.96, 5.24, 0.13], [8.4, 2.74, 6.55], [8.87, 6.0, 7.32], [9.85, 0.61, 8.22], [5.61, 8.87, 0.08], [2.66, 6.74, 2.97], [7.74, 7.46, 1.88], [7.34, 8.06, 7.84], [1.41, 4.47, 3.06], [9.12, 5.24, 4.17], [8.11, 10.17, 5.76], [4.4, 9.73, 8.25], [6.14, 5.01, 7.13], [7.18, 3.42, 9.25], [2.4, 1.87, 8.78], [9.27, 5.14, 0.76]], "N": [[7.03, 1.7, 9.6], [8.02, 0.67, 4.15], [7.6, 4.6, 0.27], [2.11, 6.73, 9.42], [9.46, 3.33, 5.17], [8.33, 5.98, 5.6], [3.55, 4.44, 0.6], [3.82, 9.19, 9.95], [9.31, 8.87, 4.96], [3.15, 5.75, 6.68], [1.17, 2.79, 2.6], [5.72, 4.79, 2.67], [7.15, 6.25, 8.12], [4.13, 8.6, 6.62], [0.38, 4.1, 10.32], [6.96, 8.71, 6.1], [9.15, 6.99, 0.55], [5.5, 4.49, 8.93], [7.36, 2.2, 2.18], [9.31, 7.78, 7.92], [3.13, 0.05, 2.64], [2.52, 3.8, 8.52], [6.7, 3.29, 6.56], [3.99, 7.2, 4.15], [1.99, 3.31, 5.64], [5.51, 0.63, 6.88], [0.33, 5.02, 7.33], [6.33, 9.29, 8.82], [8.41, 0.94, 7.14]], "O": [[9.32, 10.01, 9.62], [3.31, 7.53, 1.49], [3.13, 4.85, 3.2], [0.15, 0.14, 3.12], [6.63, 7.48, 3.39], [5.49, 6.02, 5.74], [5.75, 10.03, 1.48], [1.05, 8.65, 0.4], [2.9, 0.38, 7.9], [9.67, 1.82, 1.04], [4.25, 3.12, 6.92], [1.5, 8.03, 3.44], [4.89, 2.12, 4.69], [6.34, 7.32, 0.63], [1.85, 1.61, 0.16], [0.6, 5.26, 4.44], [5.32, 9.86, 4.35], [4.12, 2.08, 9.55], [8.56, 9.12, 2.17], [2.21, 0.15, 5.08], [8.94, 6.81, 3.19], [0.52, 10.03, 7.16], [8.93, 4.39, 2.54], [1.27, 5.85, 1.88], [8.82, 3.63, 8.23], [4.22, 2.48, 2.28], [1.53, 7.89, 6.6], [0.53, 2.12, 8.34]], "Sc": [[6.07, 1.2, 3.25], [9.26, 2.25, 3.19], [4.52, 8.87, 2.85], [3.74, 0.89, 0.92], [0.08, 7.71, 2.04], [7.98, 0.79, 0.67], [2.91, 1.88, 4.02]], "Si": [[2.59, 8.06, 0.06], [0.52, 4.1, 5.7], [9.09, 9.85, 3.57], [5.45, 9.5, 5.91], [0.75, 2.51, 0.98], [0.15, 3.75, 8.59], [5.4, 2.26, 6.23], [4.24, 4.14, 2.13], [4.03, 6.95, 5.86], [2.95, 4.06, 6.83], [4.06, 3.74, 9.47]]}}, "density": {"method": "The volume that VASP's r²SCAN+rVV10 gave after the learned potential's quench.", "known_error": "It was 4% from the measured density (root mean square) in 45 oxide glasses and dense films.", "g_per_cm3": 3.26}, "thermal_conductivity": {"method": "Calculated by the harmonic theory of Allen and Feldman, in r²SCAN+rVV10 without spin, by our plane-wave PAW DFT code. That relaxed the cell's atoms again at its volume, to 0.003 eV/Å, and found its force constants by perturbation theory, at 500 eV and Γ. They were interpolated to 4×4×4 wavevectors, with the long-ranged forces of the Born charges. A mode's diffusivity sums its couplings to the others by the heat flux, and we gave that sum's delta function a Gaussian's standard deviation of 1.5 meV, which is four spacings of the lower half of the modes. The modes have Bose–Einstein statistics, and the structure is frozen at every temperature. Anharmonicity, the long free paths of sound waves, any electrons' heat and a film's interfaces are left out.", "known_error": "It usually reads low, and it failed its check on films. For about 55 bulk oxide glasses at room temperature, it gave a median 0.8 of the measured value, and 0.65 to 1.1 for eight in ten. About a quarter of those were measured as diffusivities, which we multiplied by our own heat capacities. For 19 oxide and nitride films the median was 0.8 too, but that range was 0.5 to 1.6, and it predicted the changes between one laboratory's films no better than assuming none. In–Zn and In–Ga–Zn oxides read 0.45 to 0.75, and no oxide of Hf or Zr could be checked. Other temperatures are nearly unchecked, and the cold values can be much lower still, as Si₃N₄'s was at 100 K.", "at_300_k_w_per_m_k": 1.35, "along_x_y_and_z_at_300_k_w_per_m_k": [1.36, 1.31, 1.38], "by_temperature_w_per_m_k": {"100 K": 0.522, "150 K": 0.827, "200 K": 1.06, "250 K": 1.23, "300 K": 1.35, "400 K": 1.51, "500 K": 1.61, "600 K": 1.67}}, "dielectric_response": {"method": "Perturbation theory in r²SCAN+rVV10 by our DFT code, on a shifted 2×2×2 mesh, with the ions' part from the harmonic modes at Γ. One soft mode can dominate that part in a cell.", "known_error": "These weren't themselves checked against measurements. In 356 oxide cells both constants were a median 2% above those of a method in VASP, whose static constant erred by about 25% against measured oxides. That one was 1.6 to 1.8 times too high for five of nine films with much La or Zr, and only 0.4 to 0.6 of the four highest measured constants, those of Nb₂O₅, SrTa₂O₆, LaLuO₃ and a bismuth borate.", "electronic_dielectric_constant": 3.9, "static_dielectric_constant": 11.7, "mean_born_charges_e": {"Al": 2.74, "N": -2.48, "O": -2.14, "Sc": 3.56, "Si": 3.25}}, "run_times": ["r²SCAN+rVV10 relaxation, perturbation theory with a field and Allen–Feldman sums in our DFT code (101 atoms): 330 s on 16 vCPUs (AMD EPYC)."]}